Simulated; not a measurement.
{"reaction": "SnH3(hmds) → SnH2 + SiMe3(NHSiMe3)", "what": "Reductive elimination of H–hmds from (bis(trimethylsilyl)amido)trihydridotin, in the gas", "ligands": {"hmds": "bis(trimethylsilyl)amido"}, "about": "Each species is calculated as one uncharged molecule in vacuum, in its lowest form found, whatever its form in a real solid, liquid or vapour. Molecules are chosen to fill series, and some have never been made.", "series": ["Reductive elimination of H–hmds from MH3(hmds), in the gas", "Reductive elimination of H–X from SnH3X, in the gas"], "method": {"program": "The DFT code, in Gaussian basis sets, with all electrons and scalar relativity (X2C).", "structures": "Shapes, conformers and spins were searched with the learned potential OrbMol-v2. The lowest few of each spin were then relaxed in PBE0-D3(BJ), which also gave the harmonic vibrations. That used x2c-TZVPPall on C and H, and the energies' basis on other atoms.", "energies": "Single points on those structures, each with a search for lower electronic states, in x2c-TZVPPall (quadruple zeta from K on) with added diffuse functions, and with no counterpoise correction. Open shells are unrestricted, and so is a singlet where that lowers it. Each species has the spin that is lowest in ωB97M-V, which is the main method. ωB97M(2) is a double hybrid.", "CCSD(T)": "On restricted Hartree–Fock orbitals, in x2c-TZVPPall, plus MP2's change on going to x2c-QZVPPall with added diffuse functions. Hf to Hg instead have cc-pwCVTZ-PP and cc-pwCVQZ-PP, with core potentials. The valence is correlated, with any shells just under it, and the rest is frozen. It isn't extrapolated to a complete basis.", "thermal_terms": "An ideal gas at 1 bar, of rigid rotors with PBE0-D3(BJ)'s unscaled harmonic vibrations. The entropy of modes under about 100 cm⁻¹ is damped by Grimme's formula. Only one conformer counts, so entropies and free energies of floppy molecules are rough. All the methods share these terms, and the spin–orbit shift.", "charges_and_bond_orders": "Intrinsic charges and spin populations come from the DFT code's own form of intrinsic atomic orbitals, and bond orders are Wiberg–Mayer indices in similar orbitals.", "spin_orbit_coupling": "Its shift is that of self-consistent two-component PBE0, in a triple-zeta basis with spin–orbit core potentials on heavy atoms. A light degenerate radical has its first-order lowering instead, and a free F, Cl or Br atom has its hydride's shift plus that lowering (an atom's from the DFT code's built-in PBE atom)."}, "check_against_measurements": "This reaction counts as unchecked, as the check had too few cases like it. On 16 measured enthalpies of reductive elimination (of H2, CH4, SiH4 or a halogen, mostly from groups 13 and 14), ωB97M-V is off by a mean of 11 kJ/mol (3.7%), and passes the marks that were set beforehand.", "check_of_the_search": "Of 139 random reactions that were searched again, with 2.5 times the effort and other random starts, 0 of 263 species and 2 of 32 saddles came out over 4 kJ/mol lower. The largest fall in a barrier was 41 kJ/mol (13%). The reaction enthalpies moved by a mean of 0.1 kJ/mol (0.04%). That leaves out 1 whose repeat hadn't ended.", "products_less_reactants": {"enthalpy_at_298_K_kJ_per_mol": {"ωB97M-V": 82.0, "PBE0-D3(BJ)": 84.1, "r²SCAN-D4": 86.7, "ωB97M(2)": 87.5, "CCSD(T)": 82.6}, "agreement": "The 5 values agree on its sign. They span 5 kJ/mol, or 7% of ωB97M-V's.", "its_parts_kJ_per_mol": {"ωB97M-V electronic energy": 83.8, "spin–orbit shift": -1.2, "PBE0-D3(BJ) zero-point energy": -4.1, "heating to 298 K": 3.5}, "PBE0-D3(BJ)_entropy_at_298_K_J_per_mol_K": 170, "ωB97M-V_Gibbs_energy_at_1_bar_kJ_per_mol": {"298 K": 31, "500 K": -3, "700 K": -37}, "D3(BJ)_dispersion's_part_of_PBE0's_value_kJ_per_mol": 20.5}, "barrier": {"path": "One step, in the reactant's spin, in which a hydrogen moves from the centre to the ligand, which leaves. No other mechanism was searched, and one may be faster.", "search": "It's the lowest found in 32 tries with the learned potential OrbMol-v2, refined in PBE0-D3(BJ). Only the potential's own saddle, which lies close by, was followed downhill to both sides.", "check_against_measurements": "This reaction counts as unchecked, as the check had too few cases like it. A check on 9 measured activation energies (of β-hydride elimination from alkyls of B, Al and Ga, and of the decay of SiH4, Si2H6 and GeH4) missed its marks, as only 5 gave a saddle in PBE0. With ωB97M-V added for such saddles, 9 of the same cases give one, and ωB97M-V is off by a mean of 10 kJ/mol (6.3%), and most on Si2H6, whose saddle lies under its products. Its changes between like molecules are 83% off, and too few are clear for a verdict.", "from_the_separate_reactants_to_the_saddle_without_tunnelling": {"enthalpy_at_298_K_kJ_per_mol": {"ωB97M-V": 203.4, "PBE0-D3(BJ)": 186.2, "r²SCAN-D4": 175.3, "ωB97M(2)": 200.0, "CCSD(T)": 191.7}, "agreement": "The 5 values agree on its sign. They span 28 kJ/mol, or 14% of ωB97M-V's.", "its_parts_kJ_per_mol": {"ωB97M-V electronic energy": 210.0, "spin–orbit shift": -0.2, "PBE0-D3(BJ) zero-point energy": -5.7, "heating to 298 K": -0.6}, "PBE0-D3(BJ)_entropy_at_298_K_J_per_mol_K": -3, "ωB97M-V_Gibbs_energy_at_1_bar_kJ_per_mol": {"298 K": 204, "500 K": 205, "700 K": 206}, "D3(BJ)_dispersion's_part_of_PBE0's_value_kJ_per_mol": -1.0}, "saddle_in_PBE0-D3(BJ)": {"imaginary_wavenumber_cm⁻¹": 1378, "breaking": [{"bond": "Sn–H", "length_Å": 1.758, "order": 0.71}, {"bond": "Sn–N", "length_Å": 2.238, "order": 0.75}], "forming": [{"bond": "N–H", "length_Å": 1.602, "order": 0.23}], "moving_hydrogen's_intrinsic_charge_e": 0.1, "centre's_intrinsic_charge_e": 0.48, "atoms_Å": "Sn 0.000 0.000 0.000; H -1.115 -1.034 0.812; H 1.151 0.438 1.203; H -0.478 0.891 -1.438; C 1.447 3.128 -0.486; Si -0.402 3.377 -0.293; C -0.935 4.523 -1.677; C -0.732 4.189 1.363; N -1.219 1.838 -0.380; Si -2.939 1.599 -0.198; C -3.933 3.070 -0.798; C -3.355 1.314 1.607; C -3.461 0.111 -1.209; H 1.697 2.590 -1.403; H 1.893 2.595 0.355; H 1.926 4.110 -0.544; H -0.310 5.420 -1.671; H -0.811 4.038 -2.648; H -1.974 4.840 -1.589; H -0.166 5.119 1.461; H -1.791 4.430 1.486; H -0.441 3.530 2.184; H -4.996 2.847 -0.677; H -3.721 3.976 -0.228; H -3.753 3.278 -1.854; H -3.126 2.201 2.202; H -4.418 1.092 1.728; H -2.793 0.475 2.024; H -3.217 0.249 -2.265; H -4.542 -0.027 -1.132; H -2.990 -0.814 -0.871"}}, "rates": {"method": "Transition-state theory for this one path, with no tunnelling or recrossing. It's capped where the step or its reverse would outrun the collisions of hard spheres 5 Å across. It's the forward rate alone, in the high-pressure limit, so a small molecule at a reactor's pressure can be far slower, and a surface far faster. The rates aren't checked against measurements, and an error of 10 kJ/mol changes one 8-fold at 300 °C. The methods share their entropies, whose error can be tenfold too, and isn't in the spread.", "200 °C": {"log10_of_the_rate_per_s": {"ωB97M-V": -9.6, "PBE0-D3(BJ)": -7.7, "r²SCAN-D4": -6.5, "ωB97M(2)": -9.2, "CCSD(T)": -8.3}, "spread_across_methods_in_powers_of_ten": 3.1, "in_ωB97M-V": {"set_by": "the saddle", "ΔH_kJ_per_mol": 203, "log10_of_the_prefactor_of_exp(−ΔH/RT)_per_s": 12.8}}, "300 °C": {"log10_of_the_rate_per_s": {"ωB97M-V": -5.6, "PBE0-D3(BJ)": -4.1, "r²SCAN-D4": -3.1, "ωB97M(2)": -5.3, "CCSD(T)": -4.6}, "spread_across_methods_in_powers_of_ten": 2.6, "in_ωB97M-V": {"set_by": "the saddle", "ΔH_kJ_per_mol": 202, "log10_of_the_prefactor_of_exp(−ΔH/RT)_per_s": 12.8}}, "400 °C": {"log10_of_the_rate_per_s": {"ωB97M-V": -2.8, "PBE0-D3(BJ)": -1.5, "r²SCAN-D4": -0.6, "ωB97M(2)": -2.6, "CCSD(T)": -1.9}, "spread_across_methods_in_powers_of_ten": 2.2, "in_ωB97M-V": {"set_by": "the saddle", "ΔH_kJ_per_mol": 201, "log10_of_the_prefactor_of_exp(−ΔH/RT)_per_s": 12.8}}}, "species": [{"species": "SnH3(hmds)", "name": "(bis(trimethylsilyl)amido)trihydridotin", "formula": "C6H21NSi2Sn", "spin": "singlet", "starts_relaxed": {"by the learned potential": 32, "by DFT, until clearly higher": 2}, "in_PBE0-D3(BJ)": {"bonds_to_the_centre": [{"ligand": "H", "count": 3, "distances_Å": {"Sn–H": 1.708}, "bond_order": 0.94, "relaxed_force_constant_N_per_m": 220, "ligand's_intrinsic_charge_e": -0.14}, {"ligand": "hmds", "count": 1, "distances_Å": {"Sn–N": 2.044}, "bond_order": 0.8, "relaxed_force_constant_N_per_m": 269, "ligand's_intrinsic_charge_e": -0.39}], "angles_degrees": {"H–Sn–H": [110, 111], "H–Sn–N": [107, 109]}, "centre's_charge_e": {"intrinsic": 0.83, "Bader": 1.61}, "dipole_moment_D": 0.14, "highest_filled_level_eV": -6.77, "orbital_gap_eV": 6.38, "zero_point_energy_kJ_per_mol": 654.3, "entropy_at_298_K_J_per_mol_K": 580, "strongest_harmonic_infrared_bands_[cm⁻¹,km/mol]": [[672, 184], [904, 283], [983, 558], [1271, 163], [1935, 277]], "atoms_Å": "Sn 0.000 0.000 0.000; H -1.170 -1.066 0.641; H 0.529 1.076 1.220; H 1.318 -0.869 -0.653; C 1.744 2.367 -1.567; Si -0.039 2.410 -2.157; C 0.015 2.365 -4.029; C -0.785 4.035 -1.592; N -0.908 1.059 -1.494; Si -2.586 0.702 -1.780; C -2.810 -1.127 -2.127; C -3.259 1.628 -3.263; C -3.613 1.174 -0.284; H 2.256 1.449 -1.863; H 1.842 2.481 -0.485; H 2.280 3.201 -2.028; H 0.722 3.114 -4.394; H 0.351 1.387 -4.382; H -0.953 2.575 -4.484; H -0.236 4.885 -2.005; H -1.829 4.134 -1.899; H -0.752 4.111 -0.502; H -3.856 -1.341 -2.363; H -2.204 -1.432 -2.984; H -2.532 -1.753 -1.277; H -2.806 1.284 -4.194; H -4.334 1.434 -3.326; H -3.126 2.709 -3.195; H -3.290 0.640 0.613; H -4.670 0.942 -0.441; H -3.529 2.244 -0.083"}}, {"species": "SnH2", "name": "tin dihydride", "formula": "H2Sn", "spin": "singlet", "spins_tried": ["singlet", "triplet"], "starts_relaxed": {"by the learned potential": 18, "by DFT, until clearly higher": 6}, "in_PBE0-D3(BJ)": {"bonds_to_the_centre": [{"ligand": "H", "count": 2, "distances_Å": {"Sn–H": 1.774}, "bond_order": 0.97, "relaxed_force_constant_N_per_m": 176, "ligand's_intrinsic_charge_e": -0.16}], "angles_degrees": {"H–Sn–H": [91]}, "centre's_charge_e": {"intrinsic": 0.32, "Bader": 0.84}, "dipole_moment_D": 0.67, "highest_filled_level_eV": -6.62, "orbital_gap_eV": 3.63, "zero_point_energy_kJ_per_mol": 25.4, "entropy_at_298_K_J_per_mol_K": 230, "strongest_harmonic_infrared_bands_[cm⁻¹,km/mol]": [[786, 76], [1730, 846]], "atoms_Å": "Sn 0.000 0.000 0.000; H 1.169 0.105 -1.330; H 1.075 -1.102 0.882"}}, {"species": "SiMe3(NHSiMe3)", "name": "hexamethyldisilazane", "formula": "C6H19NSi2", "smiles": "C[Si](C)(C)N[Si](C)(C)C", "spin": "singlet"}], "run_times": ["search over shapes, conformers and spins, with the learned potential OrbMol-v2, 3 runs (3 to 31 atoms): 14 to 265 s each on 4 vCPUs (AMD EPYC).", "PBE0-D3(BJ) relaxations and vibrations, in the DFT code, 2 runs (28 to 31 atoms): 81 to 317 s each on 16 vCPUs (AMD EPYC).", "single points in four functionals, with PBE0's charges and bond orders, in the DFT code, 3 runs (28 to 31 atoms): 120 to 221 s each on 16 vCPUs (AMD EPYC).", "PBE0-D3(BJ) relaxations and vibrations, in the DFT code (3 atoms): 38 s on 4 vCPUs (AMD EPYC).", "single points in four functionals, with PBE0's charges and bond orders, in the DFT code (3 atoms): 17 s on 4 vCPUs (AMD EPYC).", "PBE0 single points without and with spin–orbit coupling, in the DFT code, 3 runs (28 to 31 atoms): 22 to 55 s each on 8 vCPUs (AMD EPYC).", "CCSD(T) in a triple-zeta basis, and MP2 in a quadruple-zeta one, in the DFT code, 2 runs (31 atoms): 47 to 50 s each on one H200.", "PBE0 single points without and with spin–orbit coupling, in the DFT code (3 atoms): 4 s on 4 vCPUs (AMD EPYC).", "CCSD(T) in a triple-zeta basis, and MP2 in a quadruple-zeta one, in the DFT code (3 atoms): 6 s on 4 vCPUs (AMD EPYC).", "CCSD(T) in a triple-zeta basis, and MP2 in a quadruple-zeta one, in the DFT code (28 atoms): 26 s on one H100.", "search for the saddle point, with the learned potential OrbMol-v2 (31 atoms): 985 s on 4 vCPUs (AMD EPYC).", "PBE0-D3(BJ) saddle search and vibrations, in the DFT code (31 atoms): 223 s on 16 vCPUs (AMD EPYC)."]}